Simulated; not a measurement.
{"formula": "SnSe2", "space_group": "P-3m1", "property": "point defect", "of": {"defect": "Ga on Sn's site"}, "method": {"name": "r²SCAN+rVV10 supercell at one k-point, searched from several starting structures in PBEsol, corrected for its size, and set against HSE06's band edges", "program": "VASP 6.6.1, with our DFT code for the band edges and the permittivity, and pydefect 0.10.1 for the correction", "known_error": "Twenty-four acceptors' levels were 0.26 eV from measured ones on average, and mostly too deep, and localised holes were up to 0.8 eV too deep; formation energies were 0.5 eV off for Schottky and Frenkel pairs, nearly all in halides, and a like calculation of neutral oxygen vacancies was 0.8 eV off."}, "notes": ["Charges from +1 to −1 were calculated, in a supercell of 54 atoms whose images lie 11.5 Å apart. There, at one mean-value k-point, away from Γ, VASP relaxed seven defect structures with PBEsol, and then, with r²SCAN+rVV10, the best at each charge that the defect held. A relaxation stops, often at its first step in the second functional, once it is predicted to gain under 4 meV more in the first or 8 meV in the second, and that gain is counted. One that runs out of steps may have up to 50 meV left. The size correction (after Kumagai and Oba) uses a static permittivity of 8 to 21 by axis."], "caution": "Some of these results are doubtful; see the notes after them.", "structure": {"cell": {"a": 3.825, "c": 6.232}, "sites": [["Sn", "1a", 0, 0, 0], ["Se", "2d", "1/3", "2/3", 0.2529]], "relaxed_in": "r²SCAN+rVV10", "starting_structure": "a measured one from the Crystallography Open Database"}, "values": {"host_band_gap_eV": 1.3, "stable_charges": [1, 0, -1], "transition_levels": [{"charges": "+1/0", "above_valence_band_eV": null, "below_conduction_band_eV": null}, {"charges": "0/-1", "above_valence_band_eV": 0.52, "below_conduction_band_eV": 0.78, "kind": "hole localised at the defect"}], "formation_energy_with_fermi_level_at_valence_band_top_eV": {"+1": 0.86, "0": 1.12, "-1": 1.64}, "formation_energy_with_fermi_level_in_mid_gap_eV": 0.99, "growth_for_these_energies": {"favours_the_defect": "most", "chemical_potentials_from_elements_at_0_K_eV": {"Ga": -1.74, "Sn": -1.33}, "in_equilibrium_with": ["elemental Se", "solid Ga₂Se₃ from the Materials Project"]}, "unpaired_electrons": {"+1": 0, "0": 1, "-1": 0}, "capture_of_a_carrier": {"charge_before": 0, "captures": "electron", "zero_phonon_line_eV": 0.78, "relaxation_energy_eV": 0.35, "mean_phonon_energy_meV": 17, "huang_rhys_factor": 20.5, "classical_barrier_to_nonradiative_capture_eV": 0.13, "emission_peak_if_radiative_eV": 0.43, "emission_width_at_300_K_eV": 0.32}}, "ground_state": {"method": "r²SCAN+rVV10", "program": "our DFT code", "energy_above_hull_meV_per_atom": 0, "magnetic_order": "none"}, "notes_on_the_results": {"notes": ["Aligned by the mean electrostatic potential, HSE06's valence-band top lies 0.24 eV below r²SCAN+rVV10's, and its conduction-band bottom 0.16 eV above r²SCAN+rVV10's, whose gap is 0.90 eV with the supercell's settings. These values leave out spin–orbit coupling, which narrows the ground state's gap by 0.03 eV. Unless it is said below, a deep level stays put while those edges move, so its depth changes by that edge's shift.", "The level (+1/0) isn't settled, since if the localised hole comes out too deep, it comes out too near the valence band. The crossing (+1/−1) doesn't depend on that, and lies 0.39 eV above the valence-band top. At the level (0/−1) the hole is localised on a single Se (one with 1 Ga and 2 Sn neighbours). Its energy is taken from the orbital that it empties, in the distorted cell with that orbital filled, since r²SCAN would spread it out, and moves with the valence-band top from r²SCAN to HSE06.", "At a charge of −1, it has 6 Se at 2.61 to 2.66 Å, where Sn had 6 Se at 2.71 Å. At a charge of +1, it has 6 Se at 2.52 to 2.72 Å, where Sn had 6 Se at 2.71 Å, and lies 0.3 Å off the site, and 2 Se atoms have moved 0.7 to 0.8 Å off their sites. At a charge of 0 the defect has the localised hole. 54% of its orbital is on one Se, with 7% on another Se nearby. The first Se's bond to Ga, of 2.66 Å, lengthens by 0.70 Å, and its 2 bonds to Sn, of 2.68 Å, lengthen by 0.01 Å. The Se moves 0.43 Å relative to those neighbours.", "At a charge of 0 the defect can capture an electron from the conduction-band bottom, which frees 0.78 eV. The atoms then move, by 5.0 amu^½ Å in mass-weighted distance, and give 0.35 eV to phonons, so the emission peaks at 0.43 eV. Of that relaxation, 0.09 eV is the correction for the cell's size, mostly for the ions' polarisation beyond it. The motion and its forces are only those within the cell. By the forces that set off that motion, the phonons' mean energy is 17 meV, and so the Huang–Rhys factor is 21. That makes the band 0.18 eV wide at half its height in the cold, and 0.32 eV at 300 K. The two states' parabolas cross 0.13 eV up, which is the classical barrier to capture without light. Any error in HSE06's gap passes into these energies. Stiff modes rule the phonons' mean energy, so the Huang–Rhys factor is a lower bound. In our tests in GaN, this method's emission peaks were 0.15 to 0.9 eV too low.", "These numbers aren't settled, and are only for information. Counted from the valence-band top, the runs put the level (+1/0) at 0.25 eV.", "The charge 0 is stable by only 0.13 eV, which is within this method's error, so it may not be stable at all. This Ga has no valence electron left to give once the defect's charge is −1, so at +1 the further holes are on the host's atoms, some of which may have formed a new bond. Only the nearest neighbours are listed, so longer bonds may be left out.", "The remaining notes are on the crystal's structure and ground state.", "At its size, the gap in r²SCAN+rVV10 is typically 20 to 40% too narrow, by our tests, and can be under half the real one."]}, "run_times": {"this_property": ["Our DFT code, r²SCAN single point, 2 runs (3 atoms): 4 s (144 k-points) and 5 s (576 k-points) on 4 vCPUs (AMD EPYC).", "Our DFT code, r²SCAN single point with band energies, 4 runs (3 atoms): from 4 s (320 k-points, bands at 36 k-points) to 6 s (320 k-points, bands at 192 k-points) on 4 vCPUs (AMD EPYC), summing to 19 s.", "Our DFT code, HSE06 single point with band energies (3 atoms, 240 k-points, bands at 5 k-points): 42 s on 16 vCPUs (AMD EPYC).", "Our DFT code, r²SCAN DFPT Γ-point phonons, permittivity and Born charges with their ground state (3 atoms, 320 k-points, 320-point k-mesh for the density and further k-points of its own for the field's response): 48 s on 4 vCPUs (AMD EPYC).", "pydefect, finite-size charge corrections, 12 runs: 2 to 4 s each on 4 vCPUs, summing to 29 s.", "Its runs, timed or not, include those on the perfect crystal, and any on an element, but not those behind its hull of competing phases."]}}